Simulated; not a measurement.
{"formula": "Cs2MgGeTe4", "space_group": "I-42m", "property": "band gap", "method": {"name": "HSE06, without phonons or spin–orbit coupling, but for the values that name the coupling", "program": "dft", "known_error": "In our tests on 150 semiconductors to which it gave 1 to 4 eV, HSE06 missed the measured gap by 0.3 eV on average, and was up to about 1 eV too narrow in ionic ones."}, "notes": ["The change that spin–orbit coupling makes to the gap is from HSE06 made self-consistent with it.", "In our tests on 16 gaps under 4 eV, HSE06 with the coupling was 0.2 eV narrower than measured on average, and it can be 1 eV narrower in an ionic crystal.", "Coordinates of k are in the reciprocal axes of the conventional cell."], "values": {"band_gap_eV": 1.63, "gap_type": "indirect", "valence_top_at": "Γ", "conduction_bottom_at": "zone-boundary point k = (1, 0, 0)", "least_direct_gap_eV": 1.94, "least_direct_gap_at": "zone-boundary point k = (1, 0, 0)", "band_gap_with_spin_orbit_eV": 1.34, "least_direct_gap_with_spin_orbit_eV": 1.91}, "structure": {"cell": {"a": 9.08, "c": 7.295}, "sites": [["Cs", "4c", 0, 0.5, 0], ["Mg", "2a", 0, 0, 0], ["Ge", "2b", 0, 0, 0.5], ["Te", "8i", 0.1576, 0.1576, 0.2725]], "relaxed_in": "r²SCAN+rVV10", "starting_structure": "a calculated one from the Alexandria database"}, "ground_state": {"method": "r²SCAN+rVV10", "program": "dft", "energy_above_hull_meV_per_atom": 4, "band_gap_eV": 1.16, "band_gap_with_spin_orbit_eV": 0.91, "magnetic_order": "none"}, "run_times": {"this_property": ["HSE06 single point with band energies, 2 runs (8 atoms): 13 s (3×3×3 k-mesh, bands at 1 k-point) and 31 s (45 k-points, bands at 3 k-points) on 16 vCPUs (Intel Xeon).", "HSE06+SOC single point with band energies (8 atoms, 3×3×3 k-mesh, bands at 1 k-point): 1.9 min on 16 vCPUs (Intel Xeon).", "Together these used 41 vCPU-minutes."]}}